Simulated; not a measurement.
{"formula": "CaCuN", "space_group": "Cmcm", "property": "Bader charges", "method": {"name": "r²SCAN, with Bader's analysis of the density", "program": "our DFT code", "known_error": "In our tests on over 100 crystals, our DFT code's and VASP's mean charges of an element differed by 0.01 e in the median, and by about 0.3 e at most, in perchlorates, where our DFT code's match a calculation with all the electrons."}, "notes": ["A Bader charge is not an oxidation state: in a salt it's usually smaller, and in an alloy it also counts how the atoms share the space.", "Our own script averages the atoms' charges, and gives any maximum of the density on a bond between two like atoms of a non-metal or metalloid to those atoms."], "structure": {"cell": {"a": 4.732, "b": 9.296, "c": 4.643}, "sites": [["Ca", "4c", 0, 0.2907, 0.25], ["Cu", "4a", 0, 0, 0], ["N", "4c", 0, 0.8411, 0.25]], "relaxed_in": "r²SCAN", "starting_structure": "a calculated one from the Open Quantum Materials Database"}, "values": {"mean_charges_e": {"Ca": 1.48, "Cu": 0.15, "N": -1.64}, "mean_basin_volumes_Å3": {"Ca": 14.0, "Cu": 19.9, "N": 17.2}}, "ground_state": {"method": "r²SCAN", "program": "our DFT code", "energy_above_hull_meV_per_atom": 78, "magnetic_order": "none"}, "notes_on_the_results": {"notes": ["The remaining notes are on the crystal's structure and ground state.", "The crystal's relaxation began in space group Cmc2_1 with 6 atoms in the primitive cell, and ended within 0.03 Å of the higher symmetry of space group Cmcm.", "The crystal lies 78 meV per atom above another structure of this formula, one from Alexandria in space group P4_2/mmc.", "At its size, the gap in r²SCAN is typically 20 to 40% too narrow, by our tests, and can be under half the real one."]}, "run_times": {"this_property": ["Our DFT code, r²SCAN single point with Bader charges (6 atoms, 360 k-points): 26 s on 4 vCPUs (Intel Xeon)."]}}